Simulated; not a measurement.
{"conductor": "Pt (fcc)", "space_group": "Fm-3m (225)", "shape": "a free-standing wire along [110]", "atoms_in_the_bare_cut's_repeat": "Pt6", "nominal_diameter_nm_at_PBEsol's_lattice": 0.64, "series": ["The wires of Pt (fcc) along [110]"], "about": "The ballistic conductance counts the channels that are open along the current, with the atoms at rest. It's the most that this perfect periodic structure could pass, with ideal contacts, and isn't a resistivity: a real line conducts far less once it's longer than a mean free path, and roughness can scatter its surface's states most.", "method": "Plane-wave PAW DFT in VASP, in PBEsol, r²SCAN and RPBE, at 450 eV, with the datasets Pt, about 11 Å of vacuum and no dipole correction. The structure is PBEsol's, and in r²SCAN and RPBE it's scaled evenly to that method's own bulk volume, without being relaxed again. The self-consistent run, which gives the work function, has a Gaussian smearing of 0.06 eV, and k-points that span 60 Å or more. In its fixed potential we took the bands and their slopes at 92 k-points in PBEsol, on a mesh that is 4 times as fine near the Fermi level. Our own script then continued each level linearly across its cell of that mesh, found the chemical potential at 300 K, and averaged the number of open channels over the electrons' energies. The bulk's values are calculated likewise, along the same direction. The nominal diameter and cross-section are those of a cylinder that holds the conductor's atoms at the bulk's mean volume for an atom. The excess energy is at 0 K, over as much of the bulk crystal as its atoms make. 1 fΩ m² is 10⁻¹⁵ Ω m², and one quantum is 77.5 µS.", "structure_found_by": "Of the round cuts of about this diameter through the crystal, we took the one that breaks the fewest bonds for its girth, by a count of bonds and not by DFT. It keeps PBEsol's bulk lattice along its axis, in the shortest repeat. PBEsol relaxed all its atoms, both as cut and from a shaken start with no symmetry. The shaken one ended no lower, to within 4 meV, so PBEsol then relaxed the other. Longer repeats and other packings weren't searched, so it needn't be the lowest form, and a real wire might reconstruct or break up. PBEsol's relaxation has 0.1 eV of smearing, and k-points that span 40 Å or more. With those it also tried a start with parallel moments and one with mixed signs. The cell is 0.036 eV lower with moments, so it was relaxed again with them, and the other methods start from those. Each method's final run also started from larger moments, whose state is taken, with no further relaxation, if it's over 3 meV lower. PBEsol was also searched again with its final run's settings, from parallel and mixed moments, and the lowest settled state is taken if it's over 3 meV lower, in that method alone and with no further relaxation. Another magnetic order may be lower still.", "tests": "Our sums gave free electrons' exact conductance within 1% in one, two and three dimensions, but they can miscount at a node or a small gap, usually upwards, unless the mesh there is very fine. Several metals' bulk conductances are within about 1% of those that a second code, our DFT code, gave by another method, and CoSi's and CuAl2's within 3%. A finer mesh moved most tested bulks' by at most about 1%. In six wires, of Cu, Ru, Mo, NiAl, CoSi and NbAs, a cutoff of 600 eV, 5 Å more vacuum or denser k-points in the self-consistent run moved r²SCAN's conductance by at most 1.3%, its excess energy by 0.2% and its work function by 0.09 eV (2%). Two other settings matter more. ", "lab_check": "The conductance hasn't been checked against measurements. The work functions missed our check, on 24 clean faces of ten elements, in films of 1.5 nm or more, against Derry, Kern and Worth's recommended values (as arXiv:1902.07811 quotes them). On average r²SCAN's were 0.28 eV (5.9%) off, PBEsol's 0.20 eV (4.2%) and RPBE's 0.41 eV (8.7%), mostly too low, where our mark was 5%. Their changes between faces were 38 to 43% off, against a mark of 35%, though about 89% had the right sign.", "results": {"PBEsol": {"ballistic_conductance_along": {"[110]": {"in_quanta_of_2e2_over_h": 7.07, "per_area_of_the_cross_section_per_fOhm_m2": 1.68, "the_bulk's_per_fOhm_m2": 2.14, "over_the_bulk's": 0.788, "quanta_with_the_chemical_potential_shifted_by_eV": {"-0.2": 6.88, "-0.1": 7.14, "+0.1": 6.78, "+0.2": 6.53}, "percent_in_the_up_spin": 50, "conductivity_over_the_bulk's_if_all_states_had_one_lifetime": 0.651}}, "density_of_states_at_the_chemical_potential_per_eV_and_atom_of_the_conductor": 1.97, "the_bulk's_density_of_states": 2.0, "work_function_eV": 5.57, "excess_energy_eV_per_atom": 1.345, "excess_energy_per_nominal_surface_J_m2": 2.31, "moments_in_the_atoms'_spheres_muB": {"least": 0.33, "most": 0.39, "sum": 2.22}}, "r²SCAN": {"lengths_scaled_by": 1.0068, "ballistic_conductance_along": {"[110]": {"in_quanta_of_2e2_over_h": 5.63, "per_area_of_the_cross_section_per_fOhm_m2": 1.32, "the_bulk's_per_fOhm_m2": 2.03, "over_the_bulk's": 0.65, "quanta_with_the_chemical_potential_shifted_by_eV": {"-0.2": 6.51, "-0.1": 5.67, "+0.1": 5.21, "+0.2": 5.89}, "percent_in_the_up_spin": 46, "conductivity_over_the_bulk's_if_all_states_had_one_lifetime": 0.663}}, "density_of_states_at_the_chemical_potential_per_eV_and_atom_of_the_conductor": 1.25, "the_bulk's_density_of_states": 1.97, "work_function_eV": 5.49, "excess_energy_eV_per_atom": 1.226, "excess_energy_per_nominal_surface_J_m2": 2.08, "moments_in_the_atoms'_spheres_muB": {"least": 0.48, "most": 0.54, "sum": 3.06}}, "RPBE": {"lengths_scaled_by": 1.0189, "ballistic_conductance_along": {"[110]": {"in_quanta_of_2e2_over_h": 6.3, "per_area_of_the_cross_section_per_fOhm_m2": 1.44, "the_bulk's_per_fOhm_m2": 2.01, "over_the_bulk's": 0.718, "quanta_with_the_chemical_potential_shifted_by_eV": {"-0.2": 7.48, "-0.1": 6.27, "+0.1": 5.97, "+0.2": 6.32}, "percent_in_the_up_spin": 48, "conductivity_over_the_bulk's_if_all_states_had_one_lifetime": 0.659}}, "density_of_states_at_the_chemical_potential_per_eV_and_atom_of_the_conductor": 1.74, "the_bulk's_density_of_states": 2.21, "work_function_eV": 5.33, "excess_energy_eV_per_atom": 0.97, "excess_energy_per_nominal_surface_J_m2": 1.6, "moments_in_the_atoms'_spheres_muB": {"least": 0.4, "most": 0.46, "sum": 2.64}}, "PBEsol+SOC": {"no_result": "It's magnetic in PBEsol, and we added spin–orbit coupling only where there are no moments."}}, "agreement_on_the_conductance_per_area": {"[110]": {"range_across_methods_as_percent_of_their_mean": 24, "it_is": "below the bulk's in every method"}}, "inside_the_wire": {"about": "In PBEsol. The shares of the conductance along [110] weigh each state by its projections on the atoms' spheres, which favour d orbitals.", "a_bond_joins_atoms_of_the_ideal_cut_within_A": 3.32, "percent_of_the_bulk's_bonds_lost": 39, "mean_change_in_a_bond's_length_percent": -1.9, "widest_distance_across_between_nuclei_A": 5.4, "percent_of_atoms_that_lost_a_bond": 100, "percent_of_the_conductance_on_those": 100}, "structure_in_PBEsol": {"repeat_A": [[2.7698, 0.0, 0.0]], "currents'_directions": {"[110]": [1.0, 0.0, 0.0]}, "atoms_A": [["Pt", 0.0, 3.957, 6.093], ["Pt", 1.385, 4.542, 8.63], ["Pt", 0.0, 2.357, 8.513], ["Pt", 1.385, 1.737, 6.357], ["Pt", 1.385, 6.143, 6.209], ["Pt", 0.0, 6.763, 8.366]], "their_moments_muB": [0.29, 0.29, 0.33, 0.34, 0.33, 0.34]}, "run_times": ["PBEsol relaxation of a bulk crystal, in VASP, 2 runs (1 atoms): 8 to 11 s each on 16 vCPUs (AMD EPYC).", "PBEsol bands of a bulk crystal, in VASP (1 atoms): 111 s on 16 vCPUs (AMD EPYC).", "r²SCAN relaxation of a bulk crystal, in VASP, 2 runs (1 atoms): 14 to 28 s each on 16 vCPUs (AMD EPYC).", "r²SCAN bands of a bulk crystal, in VASP (1 atoms): 319 s on 16 vCPUs (AMD EPYC).", "RPBE relaxation of a bulk crystal, in VASP, 2 runs (1 atoms): 6 to 22 s each on 16 vCPUs (AMD EPYC).", "RPBE bands of a bulk crystal, in VASP (1 atoms): 39 s on 16 vCPUs (AMD EPYC).", "PBEsol bands with spin–orbit coupling of a bulk crystal, in VASP (1 atoms): 564 s on 16 vCPUs (AMD EPYC).", "PBEsol relaxation of a wire, in VASP, 4 runs (6 atoms): 57 to 101 s each on 16 vCPUs (AMD EPYC, Intel Xeon).", "PBEsol single point of a wire, in VASP, 5 runs (6 atoms): 34 to 261 s each on 16 vCPUs (AMD EPYC, Intel Xeon).", "PBEsol bands of a wire, in VASP (6 atoms): 556 s on 16 vCPUs (Intel Xeon).", "PBEsol single point of a bulk crystal, in VASP (1 atoms): 15 s on 16 vCPUs (Intel Xeon).", "r²SCAN bands of a wire, in VASP (6 atoms): 1,201 s on 16 vCPUs (Intel Xeon).", "r²SCAN single point of a wire, in VASP (6 atoms): 230 s on 16 vCPUs (Intel Xeon).", "r²SCAN single point of a bulk crystal, in VASP (1 atoms): 51 s on 16 vCPUs (AMD EPYC).", "RPBE bands of a wire, in VASP (6 atoms): 454 s on 16 vCPUs (Intel Xeon).", "RPBE single point of a wire, in VASP (6 atoms): 77 s on 16 vCPUs (AMD EPYC).", "RPBE single point of a bulk crystal, in VASP (1 atoms): 38 s on 16 vCPUs (AMD EPYC)."]}